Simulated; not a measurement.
{"material": "amorphous Tm₂O₃ on monolayer WS₂", "family": "amorphous insulators on monolayer channels", "design": {"channel": "WS2", "host": "Tm", "guest": null, "share": 0.3, "nitrogen": 0}, "what": "one periodic stack of amorphous Tm₂O₃ and monolayer WS₂, with two interfaces", "formula": "Tm44W12H8O70S24", "method": "A stack is periodic, with one perfect trigonal prismatic sheet of 12 formula units between the two faces of a film of the insulator. The film was melted and quenched alone by the learned potential PET-MAD, with every mass set to 25 u, and four hydrogens on each face, which extra anions balance (two H₂O in an oxide). Restraints kept it within 21 Å, the anions apart, and each hydrogen on an anion near its face. That potential, with D3's dispersion, laid the sheet on the film and set the stack's height. Then r²SCAN+rVV10 relaxed its atoms for up to about eight steps at Γ, and r²SCAN at one other k-point lined up the sheet and the film's middle by the potentials at their atoms. The insulator's edges are medians over 6 cells of the glass alone, which PET-MAD quenched and r²SCAN relaxed. They are from PBE0 with 1/ε∞ of exact exchange, in one snapshot of PET-MAD's zero-point and 300 K vibrations. The sheet is cut from the 2H crystal, as r²SCAN+rVV10 relaxes that. Its edges are the free sheet's in HSE06, each moved as spin–orbit coupling moves r²SCAN's. The code is our DFT code, but for the crystal, the spin–orbit shifts and the glass's ε∞, which are VASP's.", "check_against_measurements": {"summary": "This method failed its check, against 20 barriers for holes by photoemission on MoS₂ and WS₂ of one or more layers. A change of insulator was 1.31 eV off (root mean square), where 0.5 was allowed and predicting no change gives 1.28. The values were 1.0 eV off, and the worst, one each of TiO₂ and ZnO, 2.5 eV. Three changes of channel on silica were 0.95 eV off, against 0.57. Six conduction edges by internal photoemission were from 0.4 eV too low to 1.4 eV too high. These figures are from before hydrogen was tethered to the anions in the melt. The channel's gap, which the barrier for electrons subtracts, is unchecked, as are the density, the permittivity and the bonds.", "properties": {}}, "known_limit": "Where our DFT code holds a lanthanide's 4f shell in the core, it uses pslibrary's PAW files with an added f projector. That projector was set by agreement with VASP, so a repeat in VASP isn't wholly independent.", "caveats": ["The barriers rest on the dipoles of the film's faces, which the potential and the assumed amount of hydrogen set, and the standard errors leave that out. The potential feels no long-range field, and nothing keeps a film unpolarised. So a stack's barriers are for the film's middle, between faces whose own can differ by 2 eV. An insulator that is grown on a sheet may meet it quite differently, and its screening of the sheet's gap isn't included.", "A stack has a gap if r²SCAN gives it over 0.3 eV at its one k-point. The others are averaged in, and the mean is unsound if they are the majority.", "The learned potential treated Tm as Lu. DFT has Tm with its 4f shell in the core, so the edges leave out any 4f levels.", "By our own rule, a cell is partly crystallised if its cations' strongest Bragg peak is over half a perfect crystal's. Glassy ones have 0.15 to 0.4 of it, and some lie between.", "The hybrid's gaps of these glasses can miss those of real films by about 2 eV either way. Silica's is 9.9 eV against a measured 8.9 (Afanas'ev and Stesmans, 2000).", "The quick quench leaves defects in some films, such as molecules of water, or silicon with under four anions."], "this_stack": {"electron_barrier_ev": 3.023, "hole_barrier_ev": 0.543, "r2scan_gap_at_one_k_point_ev": 1.383}, "mean_of_all_stacks": {"electron_barrier_ev": 2.866, "hole_barrier_ev": 0.7, "percent_with_a_gap": 100.0}, "partly_crystallised": false, "strongest_bragg_peak_of_the_cations": 0.404, "closest_pair_across_without_hydrogen": {"atoms": "S–O", "angstrom": 2.9}, "hydrogens_on_no_anion": 0, "oxygens_with_two_or_more_hydrogens": 0, "quench_ps": 14.7, "structure_from_learned_potential": {"lattice_angstrom": [[10.97, 0.0, 0.0], [-5.485, 9.5, 0.0], [0.0, 0.0, 23.758]], "sites_fractional": [["W", 0.17, 0.6648, 0.0638], ["S", 0.8369, 0.3327, 0.9981], ["S", 0.8399, 0.3327, 0.1302], ["W", 0.3401, 0.0023, 0.0638], ["S", 0.0042, 0.6655, 0.9984], ["S", 0.0069, 0.667, 0.1306], ["W", 0.1723, 0.1668, 0.0636], ["S", 0.8374, 0.8317, 0.9991], ["S", 0.8392, 0.8348, 0.1308], ["W", 0.3391, 0.5004, 0.0652], ["S", 0.0045, 0.1662, 0.9979], ["S", 0.006, 0.1698, 0.1271], ["W", 0.5078, 0.8317, 0.0655], ["S", 0.1739, 0.5008, 0.9978], ["S", 0.1711, 0.5006, 0.13], ["W", 0.5058, 0.3329, 0.0658], ["S", 0.1705, 0.9978, 0.9986], ["S", 0.1723, 0.9992, 0.129], ["W", 0.6716, 0.6661, 0.0661], ["S", 0.3412, 0.3349, 0.9996], ["S", 0.336, 0.3313, 0.1307], ["W", 0.8386, 0.9994, 0.0646], ["S", 0.5065, 0.6659, 0.9996], ["S", 0.5044, 0.6654, 0.1321], ["W", 0.6717, 0.1668, 0.0651], ["S", 0.3407, 0.8324, 0.9999], ["S", 0.3391, 0.8344, 0.1273], ["W", 0.8392, 0.4999, 0.0651], ["S", 0.5068, 0.1683, 0.999], ["S", 0.5047, 0.1655, 0.1309], ["W", 0.0039, 0.8311, 0.0646], ["S", 0.672, 0.4999, 0.0001], ["S", 0.6732, 0.4999, 0.1322], ["W", 0.0056, 0.3352, 0.0628], ["S", 0.672, 0.9989, 0.0006], ["S", 0.6735, 0.0012, 0.1315], ["Tm", 0.294, 0.7806, 0.4059], ["O", 0.0321, 0.3116, 0.2429], ["O", 0.1395, 0.3547, 0.4784], ["Tm", 0.8096, 0.5573, 0.5299], ["Tm", 0.1296, 0.5373, 0.285], ["O", 0.7822, 0.8605, 0.4181], ["O", 0.0522, 0.7484, 0.8447], ["O", 0.496, 0.2478, 0.4267], ["O", 0.329, 0.9428, 0.3455], ["O", 0.4165, 0.5919, 0.5213], ["O", 0.9286, 0.4292, 0.7835], ["Tm", 0.2904, 0.9035, 0.708], ["O", 0.6527, 0.5782, 0.4812], ["Tm", 0.5922, 0.4641, 0.4024], ["Tm", 0.9363, 0.8009, 0.6249], ["O", 0.6217, 0.0053, 0.6456], ["Tm", 0.6635, 0.9321, 0.7206], ["Tm", 0.9672, 0.3002, 0.7191], ["Tm", 0.14, 0.1598, 0.4908], ["O", 0.6544, 0.0552, 0.8756], ["O", 0.2962, 0.2777, 0.555], ["Tm", 0.6364, 0.602, 0.684], ["O", 0.9154, 0.7567, 0.2562], ["Tm", 0.307, 0.11, 0.383], ["Tm", 0.9233, 0.2823, 0.5085], ["O", 0.5871, 0.3782, 0.6869], ["Tm", 0.6117, 0.2075, 0.494], ["Tm", 0.4685, 0.586, 0.3094], ["O", 0.0999, 0.9081, 0.6871], ["O", 0.7386, 0.6045, 0.7678], ["Tm", 0.8469, 0.9001, 0.2769], ["Tm", 0.3365, 0.6507, 0.7327], ["O", 0.4272, 0.1038, 0.6688], ["O", 0.1012, 0.9711, 0.5675], ["O", 0.0853, 0.6949, 0.3449], ["Tm", 0.9532, 0.5249, 0.4046], ["O", 0.3091, 0.7916, 0.5035], ["Tm", 0.055, 0.5814, 0.6498], ["O", 0.2622, 0.7708, 0.2462], ["O", 0.3098, 0.051, 0.7814], ["Tm", 0.586, 0.74, 0.4678], ["Tm", 0.0343, 0.0604, 0.7142], ["O", 0.8932, 0.4539, 0.2696], ["Tm", 0.5062, 0.4816, 0.561], ["O", 0.5704, 0.466, 0.308], ["Tm", 0.2985, 0.1143, 0.603], ["Tm", 0.6422, 0.2323, 0.6307], ["O", 0.8269, 0.8981, 0.6689], ["O", 0.8948, 0.0901, 0.3224], ["O", 0.0342, 0.3717, 0.8708], ["O", 0.1128, 0.2489, 0.7649], ["O", 0.1631, 0.4773, 0.6893], ["O", 0.4276, 0.4964, 0.6401], ["Tm", 0.2219, 0.4354, 0.3962], ["O", 0.7562, 0.1603, 0.4481], ["O", 0.8063, 0.5902, 0.3714], ["Tm", 0.3978, 0.2463, 0.7316], ["Tm", 0.0966, 0.5824, 0.8316], ["O", 0.0111, 0.387, 0.3541], ["Tm", 0.4759, 0.886, 0.3031], ["O", 0.9964, 0.9438, 0.7901], ["Tm", 0.1469, 0.8408, 0.5168], ["O", 0.5172, 0.8589, 0.402], ["Tm", 0.8277, 0.2395, 0.8374], ["O", 0.5489, 0.7135, 0.7211], ["Tm", 0.7534, 0.4281, 0.7442], ["Tm", 0.2023, 0.3561, 0.6284], ["Tm", 0.2108, 0.3579, 0.8354], ["O", 0.0436, 0.9548, 0.3368], ["O", 0.617, 0.7997, 0.2829], ["O", 0.1467, 0.6947, 0.7435], ["O", 0.8932, 0.632, 0.6821], ["O", 0.1603, 0.9796, 0.4481], ["O", 0.021, 0.0525, 0.2298], ["O", 0.6202, 0.3559, 0.5604], ["O", 0.4583, 0.5522, 0.3979], ["O", 0.6297, 0.8762, 0.5394], ["Tm", 0.8459, 0.2501, 0.2929], ["Tm", 0.9429, 0.8175, 0.4055], ["O", 0.9464, 0.1035, 0.5245], ["O", 0.4583, 0.8938, 0.7559], ["O", 0.1986, 0.1794, 0.8836], ["O", 0.9823, 0.1815, 0.6511], ["Tm", 0.4883, 0.0412, 0.8205], ["O", 0.4176, 0.4044, 0.7915], ["Tm", 0.7827, 0.554, 0.2822], ["O", 0.1557, 0.5753, 0.4362], ["O", 0.84, 0.3626, 0.6718], ["O", 0.3225, 0.6677, 0.3356], ["O", 0.0102, 0.6777, 0.5763], ["O", 0.8138, 0.1168, 0.7659], ["Tm", 0.7318, 0.0175, 0.3896], ["O", 0.2809, 0.5764, 0.8147], ["O", 0.9783, 0.6964, 0.4659], ["O", 0.239, 0.2019, 0.6722], ["Tm", 0.1194, 0.1955, 0.3024], ["O", 0.198, 0.2267, 0.3931], ["O", 0.6461, 0.0877, 0.3162], ["O", 0.075, 0.4435, 0.5797], ["O", 0.4323, 0.058, 0.551], ["Tm", 0.154, 0.9752, 0.8496], ["O", 0.8241, 0.4102, 0.4763], ["Tm", 0.1373, 0.8626, 0.2874], ["O", 0.7217, 0.6442, 0.5956], ["O", 0.7486, 0.1891, 0.5637], ["O", 0.3396, 0.9771, 0.8872], ["Tm", 0.9605, 0.7474, 0.763], ["O", 0.2854, 0.1352, 0.2879], ["O", 0.2895, 0.7656, 0.6391], ["O", 0.6383, 0.2487, 0.7993], ["Tm", 0.4604, 0.8868, 0.5787], ["Tm", 0.2211, 0.5664, 0.5188], ["Tm", 0.8012, 0.0265, 0.5935], ["O", 0.2568, 0.4228, 0.3014], ["H", 0.0338, 0.2857, 0.2043], ["H", 0.3719, 0.2017, 0.2698], ["H", 0.0725, 0.0355, 0.2011], ["H", 0.2757, 0.783, 0.2057], ["H", 0.6504, 0.0034, 0.9088], ["H", 0.2477, 0.2056, 0.919], ["H", 0.3453, 0.9356, 0.9219], ["H", 0.51, 0.4819, 0.8008]]}, "structure_after_r2scan": {"lattice_angstrom": [[10.97, 0.0, 0.0], [-5.485, 9.5, 0.0], [0.0, 0.0, 23.758]], "sites_fractional": [["W", 0.2191, 0.6784, 0.0606], ["S", 0.8848, 0.345, 0.9936], ["S", 0.8863, 0.3461, 0.1258], ["W", 0.3864, 0.0135, 0.0607], ["S", 0.0533, 0.6791, 0.9941], ["S", 0.0517, 0.6779, 0.1266], ["W", 0.2199, 0.1804, 0.0607], ["S", 0.8866, 0.8456, 0.9941], ["S", 0.8856, 0.8452, 0.1258], ["W", 0.3868, 0.5136, 0.061], ["S", 0.0536, 0.1799, 0.9936], ["S", 0.0539, 0.1818, 0.125], ["W", 0.5557, 0.8459, 0.061], ["S", 0.2208, 0.5134, 0.9938], ["S", 0.2187, 0.5123, 0.1268], ["W", 0.5541, 0.3462, 0.0613], ["S", 0.2178, 0.0129, 0.9957], ["S", 0.2187, 0.0124, 0.1272], ["W", 0.7196, 0.6784, 0.0604], ["S", 0.3881, 0.3474, 0.9955], ["S", 0.3867, 0.3466, 0.1272], ["W", 0.8876, 0.0133, 0.0604], ["S", 0.5534, 0.6791, 0.9945], ["S", 0.554, 0.6788, 0.1273], ["W", 0.7195, 0.179, 0.0606], ["S", 0.388, 0.8453, 0.9957], ["S", 0.3888, 0.847, 0.1255], ["W", 0.886, 0.5122, 0.0602], ["S", 0.5527, 0.1795, 0.9946], ["S", 0.5534, 0.179, 0.1272], ["W", 0.0524, 0.845, 0.0607], ["S", 0.7191, 0.5117, 0.9943], ["S", 0.721, 0.5131, 0.1272], ["W", 0.053, 0.3468, 0.0593], ["S", 0.7212, 0.0127, 0.9952], ["S", 0.7219, 0.0137, 0.1273], ["Tm", 0.281, 0.7797, 0.4093], ["O", 0.0115, 0.3012, 0.2408], ["O", 0.1172, 0.3517, 0.4777], ["Tm", 0.799, 0.5596, 0.5328], ["Tm", 0.1058, 0.5321, 0.2826], ["O", 0.7505, 0.8478, 0.4027], ["O", 0.0578, 0.7533, 0.8482], ["O", 0.4731, 0.2459, 0.4279], ["O", 0.295, 0.9282, 0.347], ["O", 0.4023, 0.5932, 0.5241], ["O", 0.9216, 0.4183, 0.789], ["Tm", 0.2784, 0.9043, 0.7088], ["O", 0.6468, 0.59, 0.4832], ["Tm", 0.5771, 0.4655, 0.4058], ["Tm", 0.9267, 0.804, 0.6283], ["O", 0.609, 0.0039, 0.6479], ["Tm", 0.6552, 0.9304, 0.7233], ["Tm", 0.9637, 0.3032, 0.7221], ["Tm", 0.1245, 0.1616, 0.4914], ["O", 0.6446, 0.0262, 0.8737], ["O", 0.2819, 0.2871, 0.5541], ["Tm", 0.6333, 0.5974, 0.6895], ["O", 0.8922, 0.7612, 0.2543], ["Tm", 0.2832, 0.1043, 0.3836], ["Tm", 0.9013, 0.279, 0.5108], ["O", 0.5762, 0.3713, 0.6954], ["Tm", 0.5875, 0.2047, 0.4969], ["Tm", 0.4492, 0.5805, 0.3108], ["O", 0.0804, 0.9012, 0.6944], ["O", 0.731, 0.5988, 0.7762], ["Tm", 0.814, 0.8861, 0.2944], ["Tm", 0.3308, 0.649, 0.7285], ["O", 0.4113, 0.1045, 0.6685], ["O", 0.0919, 0.9761, 0.5706], ["O", 0.0362, 0.6643, 0.3305], ["Tm", 0.9355, 0.521, 0.4076], ["O", 0.299, 0.7861, 0.5036], ["Tm", 0.0368, 0.5784, 0.6524], ["O", 0.2466, 0.7741, 0.2427], ["O", 0.3063, 0.0558, 0.7825], ["Tm", 0.5653, 0.7377, 0.4678], ["Tm", 0.0161, 0.0569, 0.7185], ["O", 0.8688, 0.4404, 0.2569], ["Tm", 0.4952, 0.4879, 0.5656], ["O", 0.5716, 0.4798, 0.311], ["Tm", 0.2947, 0.1261, 0.6003], ["Tm", 0.6318, 0.2328, 0.6364], ["O", 0.8135, 0.8983, 0.6705], ["O", 0.8751, 0.093, 0.3264], ["O", 0.0385, 0.3678, 0.8746], ["O", 0.1302, 0.256, 0.7651], ["O", 0.1509, 0.4758, 0.6879], ["O", 0.4139, 0.4853, 0.6471], ["Tm", 0.1983, 0.4304, 0.3948], ["O", 0.7306, 0.1588, 0.4506], ["O", 0.7945, 0.5951, 0.379], ["Tm", 0.3709, 0.2494, 0.7309], ["Tm", 0.0946, 0.5816, 0.831], ["O", 0.986, 0.385, 0.3511], ["Tm", 0.448, 0.8782, 0.3024], ["O", 0.9864, 0.9428, 0.796], ["Tm", 0.1446, 0.8476, 0.5214], ["O", 0.4964, 0.8552, 0.4025], ["Tm", 0.8294, 0.2249, 0.8415], ["O", 0.5461, 0.7126, 0.7253], ["Tm", 0.7404, 0.4186, 0.7538], ["Tm", 0.182, 0.3487, 0.6274], ["Tm", 0.2208, 0.3651, 0.8371], ["O", 0.0227, 0.9436, 0.3415], ["O", 0.5869, 0.7954, 0.2829], ["O", 0.1313, 0.6881, 0.7442], ["O", 0.8738, 0.6297, 0.6856], ["O", 0.1447, 0.9803, 0.451], ["O", 0.9655, 0.0351, 0.233], ["O", 0.5963, 0.3501, 0.5642], ["O", 0.4351, 0.5464, 0.3999], ["O", 0.6185, 0.8754, 0.5392], ["Tm", 0.8227, 0.2437, 0.2903], ["Tm", 0.9238, 0.8176, 0.4134], ["O", 0.9271, 0.0992, 0.5236], ["O", 0.4466, 0.8914, 0.7559], ["O", 0.2208, 0.1912, 0.8881], ["O", 0.967, 0.1814, 0.6525], ["Tm", 0.4816, 0.0381, 0.8217], ["O", 0.4265, 0.4014, 0.8001], ["Tm", 0.7911, 0.5624, 0.2891], ["O", 0.1389, 0.573, 0.435], ["O", 0.8293, 0.3616, 0.6784], ["O", 0.2973, 0.6623, 0.3353], ["O", 0.0003, 0.6819, 0.5791], ["O", 0.8261, 0.1094, 0.7681], ["Tm", 0.7066, 0.0211, 0.3903], ["O", 0.2779, 0.5758, 0.8122], ["O", 0.9754, 0.6962, 0.4683], ["O", 0.214, 0.1909, 0.6692], ["Tm", 0.0952, 0.1885, 0.3015], ["O", 0.1738, 0.2204, 0.3916], ["O", 0.6205, 0.0833, 0.3166], ["O", 0.0515, 0.4387, 0.5798], ["O", 0.402, 0.0428, 0.5474], ["Tm", 0.152, 0.9804, 0.8502], ["O", 0.8025, 0.4078, 0.4783], ["Tm", 0.1122, 0.8573, 0.2864], ["O", 0.7101, 0.641, 0.5991], ["O", 0.7259, 0.1842, 0.5658], ["O", 0.3413, 0.9895, 0.8911], ["Tm", 0.9524, 0.7453, 0.7668], ["O", 0.2539, 0.1189, 0.2852], ["O", 0.2793, 0.7629, 0.6408], ["O", 0.6474, 0.2411, 0.8113], ["Tm", 0.4489, 0.8848, 0.5798], ["Tm", 0.2024, 0.5611, 0.5195], ["Tm", 0.7886, 0.0255, 0.5961], ["O", 0.2376, 0.4159, 0.3003], ["H", 0.013, 0.2589, 0.2055], ["H", 0.3395, 0.1802, 0.2651], ["H", 0.9902, 0.9818, 0.2082], ["H", 0.2654, 0.7856, 0.2029], ["H", 0.6449, 0.9424, 0.885], ["H", 0.3152, 0.2217, 0.9006], ["H", 0.3426, 0.9277, 0.9194], ["H", 0.5215, 0.4802, 0.8049]]}, "definitions": "The barrier for holes is the channel's valence edge less the insulator's, and that for electrons is the insulator's conduction edge less the channel's. By our own rule, the glass's valence edge passes over one filled level for every 20 anions, which in oxides usually puts it 0.2 to 0.7 eV under the highest, and with nitrogen can put it further. Its conduction edge passes over up to as many empty levels that are spread over fewer than ten atoms.", "run_times": ["r²SCAN and HSE06 on the channel in our DFT code, 2 runs (3 to 12 atoms): 22 to 28 s each on 16 vCPUs (AMD EPYC, Intel Xeon).", "melt, quench and vibrations of the glass with PET-MAD, 6 runs (100 atoms): 1,040 to 2,305 s each on 4 vCPUs (AMD EPYC, Intel Xeon).", "r²SCAN relaxation of the glass in our DFT code, 6 runs (100 atoms): 101 to 878 s each on 16 vCPUs (AMD EPYC, Intel Xeon).", "levels of the glass in our DFT code, once with HSE06 and twice with dielectric-dependent PBE0, 6 runs (100 atoms): 205 to 472 s each on 16 vCPUs (AMD EPYC, Intel Xeon).", "melt and quench of the film with PET-MAD, 16 runs (122 atoms): 722 to 2,474 s each on 4 vCPUs (AMD EPYC, Intel Xeon).", "relaxation of the sheet on the film with PET-MAD and D3, 16 runs (158 atoms): 423 to 664 s each on 4 vCPUs (AMD EPYC).", "r²SCAN+rVV10 relaxation of the stack in our DFT code, 16 runs (158 atoms): 76 to 179 s each on 16 vCPUs (AMD EPYC, Intel Xeon)."]}